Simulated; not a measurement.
{"formula": "RbTlNiCl6", "space_group": "P312", "property": "effective masses", "method": {"name": "r²SCAN+U+rVV10 without spin–orbit coupling or phonons, as the bare bands' conductivity masses, averaged over each edge's carriers at 300 K", "program": "The DFT code and BoltzTraP2 26.3.1"}, "notes": ["A carrier's mass is the harmonic mean over directions.", "The distance to the next band is the least at one k-point, among the states within 0.1 eV of the edge.", "A density-of-states mass is that of one band with both spins which would hold as many carriers.", "The moments are held in their order, which a real crystal may have lost at 300 K. Another order, even of nearly the same energy, can halve or double a heavy mass.", "Values are capped at 50 mₑ. A heavier mass is only rough, and the interpolation's noise can make it far too light.", "These masses can depend strongly on the U, and with the same U two codes differed by a quarter in one of our tests. Real carriers in such a crystal may hop as small polarons, which are left out.", "Coordinates of k are in the reciprocal axes of the conventional cell.", "The remaining notes are on the crystal's structure and ground state.", "In our tests on five chlorides and bromides, the gap in r²SCAN with a U was up to 1.5 eV too narrow.", "r²SCAN+U+rVV10 can choose the wrong magnetic order, or give one to a crystal that really has none."], "caution": "Some of these results are doubtful; see the notes after them.", "structure": {"cell": {"a": 6.475, "c": 7.246}, "sites": [["Rb", "1a", 0, 0, 0], ["Tl", "1d", "1/3", "2/3", 0.5], ["Ni", "1f", "2/3", "1/3", 0.5], ["Cl", "6l", 0.3767, 0.0218, 0.3031]], "relaxed_in": "r²SCAN+U+rVV10 (U = 2.4 eV on Ni)", "starting_structure": "a calculated one from the Alexandria database"}, "values": {"electron_mass_mₑ": 1.4, "electron_masses_by_direction_mₑ": {"in the ab plane": 1.3, "along c": 1.6}, "electron_density_of_states_mass_mₑ": 0.87, "effective_density_of_conduction_states_at_300_K_per_cm3": 2e+19, "conduction_bottom_at": "Γ", "distance_to_the_next_conduction_band_of_its_spin_eV": 0.87, "distance_to_the_conduction_bottom_of_the_other_spin_eV": 0.04, "hole_mass_mₑ": 7.8, "hole_masses_by_direction_mₑ": {"in the ab plane": 5.4, "along c": "over 50"}, "hole_density_of_states_mass_mₑ": 7.9, "effective_density_of_valence_states_at_300_K_per_cm3": 5.6e+20, "valence_top_at": "near k = (0, 0, 0.28)", "distance_to_the_next_valence_band_of_its_spin_eV": 0.0, "distance_to_the_valence_top_of_the_other_spin_eV": 0.24}, "ground_state": {"method": "r²SCAN+U+rVV10", "program": "dft", "energy_above_hull_meV_per_atom": 27, "magnetic_order": "ferromagnetic", "kind_of_order_is_decided_in_this_method": false}, "notes_on_the_results": {"notes": ["Holes, whose edge lies at a point near k = (0, 0, 0.28): 5.44 mₑ in the ab plane and 63 along c, with a harmonic mean of 7.83. Their density-of-states mass, that of one band with both spins which would hold as many carriers as all their valleys do, is 7.89 mₑ. At the edge's own wavevector, the next band of its spin lies 0.04 eV lower. Among the states within 0.1 eV of the edge, that vertical distance falls to zero. The other spin's edge lies about 0.24 eV lower.", "The remaining notes are on the crystal's structure and ground state.", "The magnetic order is undecided, since the lowest states are too close to rank with confidence.", "The gap depends on the order: in r²SCAN+U+rVV10 and on the same k-points, another state, with opposed spins and no net moment, has a gap that is 0.06 eV wider."], "on_the_method": {"known_error": "We have no test on magnets or on bands as narrow as its holes', whose masses depend strongly on the functional and the U, and whose real carriers often hop as small polarons."}}, "run_times": {"this_property": ["r²SCAN+U+rVV10 single point with band energies, 6 runs (9 atoms, 180 k-points, spin-polarised): from 11 s (bands at 1 k-point) to 44 s (bands at 320 k-points) on 16 vCPUs (Intel Xeon), summing to 2.4 min.", "BoltzTraP2, band interpolation and Boltzmann transport (9 atoms, 11 bands, 254 irreducible k-points): 9 s on 4 vCPUs (AMD EPYC).", "Together these used 39 vCPU-minutes."]}}